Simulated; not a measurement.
{"material": "amorphous SiO₂/largely crystalline HfO₂ with an oxide layer of 75% Mo and 25% Ta", "family": "dipole layers between amorphous silica and largely crystalline hafnia", "design": {"dopant": "Ta", "codopant": "Mo", "share": 75}, "added_cations_1e14_per_cm2": {"Mo": 5.44, "Ta": 1.81}, "method": "Learned potentials made this structure. NEP89 quenched the two films, and PET-MAD relaxed them, and then, with every mass set to 25 u, melted the middle of the stack at 5000 K, held it at 3200 K for 4.5 ps, cooled it to 1400 K in 9 ps and then to 100 K, and relaxed it. r²SCAN at 500 eV (PAW, Γ point, dipole correction) then relaxed it for up to 12 steps, towards 0.12 eV/Å. Atoms tagged 0 stayed where the potentials put them, and those tagged 2 moved as one body. The undoped stacks' and crystalline oxides' values were calculated beforehand in the DFT code, with the same PAW files. A threshold shift is the vacuum step of a blank, which is the same stack with a layer of HfO₂, less this stack's.", "check_against_measurements": "This method missed its check: for six elements, differences between mean shifts were 0.32 V off, where 0.25 was allowed and predicting no change gives 0.44. That supports a large change's direction, and not its size. The other quantities are unchecked. No measured shift was compared for Mo.", "limits": "There is no silicon channel, gate metal or fixed charge, and the layer was put at the interface by hand. The potentials have no explicit long-range electrostatics. PET-MAD's energies favour large dipoles more than r²SCAN's do, so it probably exaggerates differences between layers. The slab's free faces can set its gap. The melt's height is fixed by an assumed volume for each oxide, which the added thickness mostly repeats.", "note": "This is one small glass. Its step scatters from glass to glass by 0.6 to 1.2 V, depending on the layer, so only the mean of many is a prediction. A state's shares are as the DFT code divides it among the atoms, and another division would give other shares.", "zero_of_the_shifts": "The blank only adds HfO₂ to HfO₂, which should shift nothing, yet its vacuum step lies 0.26 ± 0.05 V from that of the stack with no layer, for an unknown cause. So the zero of these shifts is unsure by about that much, and those from the blank were mostly more negative than the measured ones.", "threshold_shift_of_all_cells_V": {"mean": -0.42, "standard_error": 0.08, "cells": 127, "mean_from_the_stack_with_no_layer": -0.156}, "r2SCAN": {"vacuum_step_hafnia_less_silica_eV": -1.267, "slab_gap_eV": 2.099, "highest_filled_state_shares": {"Si": 0.0, "O": 0.94, "Hf": 0.04, "Mo": 0.01, "Ta": 0.0}, "lowest_empty_state_shares": {"Si": 0.0, "O": 0.38, "Hf": 0.03, "Mo": 0.58, "Ta": 0.01}, "threshold_shift_V": -0.129, "largest_force_left_eV_per_angstrom": 0.11, "dopants": {"Mo": {"effective_coordination_number": 3.89, "oxygen_bond_angstrom": 1.785, "share_of_its_oxygens_on_Si": 0.04, "share_of_its_oxygens_on_Hf": 0.5}, "Ta": {"effective_coordination_number": 5.44, "oxygen_bond_angstrom": 1.957, "share_of_its_oxygens_on_Si": 0.0, "share_of_its_oxygens_on_Hf": 0.75}}, "Si_O_Si_bridges": 47, "oxygens_on_one_Si": 2, "O_O_bonds": 0}, "structure_from_the_learned_potentials": {"cell_angstrom": [10.5, 10.5, 30.0], "elements": "Si O O Si O O O O O O O O O O Si O O O O Si O Si O Si O O O Si O O Si O Si Si O O O O O Si O O Si Si Si Si Si O O O O O O Si Si O O O Si Si Si Si O O O O O O Si Si O O O O Hf O O Hf Hf O O Hf O O O O O Hf Hf O O Hf Hf O O Hf O O O O O Hf O O O Hf Hf Hf O O Hf O O O Hf O O O O O O O O Hf O Hf Hf Hf Hf O O O O O O O O Hf Hf Hf Hf O O O O O O O O Mo Mo Mo O O O O O O O O O O Mo Mo Ta O O Mo O O O Ta O O O", "tags": "1001111100110100100000001010110110011001000101000001100100111100111110012212212222211111122211212111212122211212122211221122112121112212122211111111111111111111111111111111111", "positions_angstrom": [[5.853, 5.572, 9.66], [6.033, 1.217, 6.092], [3.886, 8.082, 8.408], [2.428, 4.225, 12.962], [1.18, 1.132, 11.709], [10.236, 6.66, 11.317], [10.19, 0.392, 9.636], [6.404, 4.102, 10.119], [4.447, 2.524, 7.818], [1.002, 2.716, 5.055], [3.058, 2.848, 12.329], [6.336, 10.412, 12.177], [8.086, 0.843, 7.777], [1.257, 7.833, 9.386], [3.244, 1.565, 8.348], [6.092, 9.52, 7.624], [1.035, 4.476, 12.067], [9.304, 9.105, 7.826], [6.905, 5.936, 5.82], [1.547, 9.244, 5.659], [5.449, 5.414, 8.071], [9.769, 4.477, 8.287], [0.288, 3.91, 7.187], [2.596, 6.413, 5.782], [9.118, 0.368, 12.104], [10.462, 9.365, 5.379], [7.839, 10.005, 10.005], [6.982, 0.121, 6.794], [3.511, 5.454, 12.789], [4.551, 6.111, 10.482], [2.14, 1.703, 5.67], [7.54, 1.987, 10.94], [3.85, 6.74, 11.828], [4.805, 9.402, 8.595], [7.857, 9.764, 5.726], [8.755, 3.37, 8.966], [2.33, 7.255, 11.585], [8.753, 5.523, 7.597], [1.642, 5.239, 5.184], [2.747, 1.514, 11.476], [5.622, 3.816, 5.919], [9.032, 7.354, 5.763], [8.516, 5.862, 6.033], [7.66, 0.41, 11.363], [4.952, 2.414, 6.268], [10.489, 0.154, 11.25], [9.152, 8.893, 6.191], [4.192, 6.049, 5.762], [2.104, 0.169, 5.118], [2.278, 7.878, 5.077], [9.487, 4.816, 5.172], [2.903, 1.866, 9.887], [0.47, 9.142, 11.522], [5.515, 5.344, 6.435], [2.284, 7.912, 8.159], [5.198, 9.47, 10.124], [2.138, 6.531, 7.337], [2.01, 1.713, 7.306], [8.891, 10.343, 8.808], [0.952, 7.736, 10.959], [10.394, 5.035, 11.102], [7.859, 3.426, 10.318], [3.814, 0.082, 8.186], [1.738, 9.137, 7.262], [0.224, 4.913, 9.525], [6.261, 6.076, 12.737], [7.123, 6.512, 10.183], [3.714, 0.254, 11.887], [4.938, 9.678, 11.698], [0.465, 4.179, 5.597], [3.65, 2.209, 5.32], [10.111, 8.578, 15.429], [7.285, 10.08, 24.879], [2.037, 3.069, 24.896], [7.243, 8.35, 20.791], [2.037, 10.074, 24.884], [4.48, 6.566, 24.945], [2.443, 8.014, 20.866], [5.909, 3.069, 23.405], [9.724, 3.073, 24.942], [7.284, 3.076, 24.872], [0.664, 10.074, 23.412], [9.726, 6.576, 24.936], [2.184, 9.022, 17.105], [6.295, 8.651, 19.141], [6.438, 6.459, 21.236], [3.71, 8.38, 19.299], [4.761, 4.905, 20.449], [5.859, 5.561, 17.422], [2.037, 6.576, 24.895], [4.48, 3.064, 24.94], [0.666, 3.075, 23.421], [1.53, 5.027, 20.498], [3.311, 3.539, 20.504], [10.05, 4.824, 23.127], [1.557, 4.116, 16.466], [2.073, 8.322, 22.933], [3.289, 10.21, 20.969], [8.528, 10.085, 21.23], [6.477, 1.164, 18.946], [7.321, 8.323, 22.927], [7.852, 4.671, 20.825], [10.048, 8.325, 23.121], [0.736, 9.519, 21.11], [2.076, 4.826, 22.939], [8.579, 8.324, 24.509], [3.329, 1.316, 24.518], [7.379, 1.284, 20.786], [7.133, 4.606, 15.885], [7.323, 4.832, 22.923], [2.478, 1.584, 20.628], [4.48, 10.066, 24.943], [6.022, 10.111, 21.242], [9.726, 10.074, 24.935], [8.576, 1.324, 24.506], [7.32, 1.325, 22.921], [2.115, 2.279, 16.85], [9.084, 8.09, 19.95], [10.048, 1.327, 23.122], [4.793, 1.317, 23.121], [4.85, 9.917, 17.304], [1.771, 6.843, 19.187], [4.798, 4.82, 23.13], [3.329, 8.316, 24.518], [6.19, 8.806, 15.087], [4.788, 10.076, 19.468], [8.576, 4.824, 24.51], [3.112, 0.596, 16.824], [5.911, 10.07, 23.41], [6.122, 3.232, 21.25], [2.244, 5.985, 16.654], [3.502, 1.063, 18.813], [2.073, 1.329, 22.933], [4.797, 8.318, 23.127], [0.902, 3.14, 21.247], [7.286, 6.575, 24.889], [3.45, 6.268, 21.146], [0.667, 6.575, 23.418], [5.915, 6.57, 23.415], [3.332, 4.817, 24.523], [10.162, 2.86, 19.454], [0.838, 1.162, 19.647], [8.951, 0.807, 19.273], [0.863, 6.691, 21.409], [9.688, 4.909, 20.172], [4.728, 7.273, 16.901], [1.108, 4.073, 18.644], [4.586, 8.173, 12.271], [8.65, 2.798, 20.913], [0.319, 9.797, 16.338], [6.286, 8.658, 16.755], [5.435, 2.808, 15.374], [2.05, 4.044, 14.506], [8.827, 4.448, 11.302], [7.909, 8.158, 12.347], [7.178, 7.076, 17.07], [8.769, 2.894, 17.937], [8.719, 3.081, 14.143], [4.216, 5.605, 18.667], [8.767, 5.818, 13.631], [0.01, 9.378, 18.267], [7.61, 9.835, 17.176], [9.917, 9.714, 19.919], [7.729, 6.524, 12.032], [7.926, 1.26, 17.538], [1.563, 0.122, 15.381], [10.13, 4.6, 15.995], [8.684, 4.56, 14.935], [4.273, 1.45, 15.373], [4.702, 4.091, 16.411], [9.632, 0.666, 16.57], [2.936, 7.318, 17.735], [5.677, 3.27, 13.779], [6.876, 1.894, 16.086], [6.629, 4.843, 19.184]]}, "structure_after_r2SCAN": {"cell_angstrom": [10.5, 10.5, 30.0], "elements": "Si O O Si O O O O O O O O O O Si O O O O Si O Si O Si O O O Si O O Si O Si Si O O O O O Si O O Si Si Si Si Si O O O O O O Si Si O O O Si Si Si Si O O O O O O Si Si O O O O Hf O O Hf Hf O O Hf O O O O O Hf Hf O O Hf Hf O O Hf O O O O O Hf O O O Hf Hf Hf O O Hf O O O Hf O O O O O O O O Hf O Hf Hf Hf Hf O O O O O O O O Hf Hf Hf Hf O O O O O O O O Mo Mo Mo O O O O O O O O O O Mo Mo Ta O O Mo O O O Ta O O O", "tags": "1001111100110100100000001010110110011001000101000001100100111100111110012212212222211111122211212111212122211212122211221122112121112212122211111111111111111111111111111111111", "positions_angstrom": [[5.893, 5.603, 9.64], [6.033, 1.217, 6.092], [3.886, 8.082, 8.408], [2.505, 4.246, 12.829], [1.198, 1.166, 11.714], [10.278, 6.692, 11.303], [10.204, 0.401, 9.634], [6.439, 4.14, 10.122], [4.447, 2.524, 7.818], [1.002, 2.716, 5.055], [3.147, 2.871, 12.235], [6.352, 10.458, 12.16], [8.086, 0.843, 7.777], [1.266, 7.858, 9.389], [3.244, 1.565, 8.348], [6.092, 9.52, 7.624], [1.112, 4.501, 11.953], [9.304, 9.105, 7.826], [6.905, 5.936, 5.82], [1.547, 9.244, 5.659], [5.449, 5.414, 8.071], [9.769, 4.477, 8.287], [0.288, 3.91, 7.187], [2.596, 6.413, 5.782], [9.141, 0.395, 12.098], [10.462, 9.365, 5.379], [7.852, 10.035, 10.005], [6.982, 0.121, 6.794], [3.584, 5.476, 12.717], [4.61, 6.18, 10.454], [2.14, 1.703, 5.67], [7.573, 2.021, 10.95], [3.899, 6.791, 11.799], [4.805, 9.402, 8.595], [7.857, 9.764, 5.726], [8.78, 3.363, 8.972], [2.376, 7.305, 11.573], [8.753, 5.523, 7.597], [1.642, 5.239, 5.184], [2.765, 1.518, 11.454], [5.622, 3.816, 5.919], [9.032, 7.354, 5.763], [8.516, 5.862, 6.033], [7.686, 0.44, 11.36], [4.952, 2.414, 6.268], [10.511, 0.184, 11.248], [9.152, 8.893, 6.191], [4.192, 6.049, 5.762], [2.104, 0.169, 5.118], [2.278, 7.878, 5.077], [9.487, 4.816, 5.172], [2.878, 1.858, 9.869], [0.501, 9.175, 11.528], [5.515, 5.344, 6.435], [2.284, 7.912, 8.159], [5.216, 9.47, 10.12], [2.138, 6.531, 7.337], [2.01, 1.713, 7.306], [8.903, 10.351, 8.804], [0.99, 7.776, 10.963], [10.431, 5.075, 11.057], [7.887, 3.454, 10.323], [3.814, 0.082, 8.186], [1.738, 9.137, 7.262], [0.235, 4.969, 9.483], [6.352, 6.165, 12.69], [7.176, 6.546, 10.12], [3.723, 0.259, 11.866], [4.965, 9.706, 11.689], [0.465, 4.179, 5.597], [3.65, 2.209, 5.32], [10.337, 8.682, 14.991], [7.474, 10.09, 24.545], [2.226, 3.078, 24.562], [7.436, 8.356, 20.448], [2.226, 10.083, 24.55], [4.67, 6.575, 24.611], [2.622, 8.033, 20.54], [6.098, 3.079, 23.071], [9.914, 3.082, 24.608], [7.474, 3.086, 24.538], [0.853, 10.084, 23.079], [9.915, 6.586, 24.602], [2.389, 9.058, 16.761], [6.481, 8.646, 18.812], [6.623, 6.471, 20.908], [3.896, 8.399, 18.981], [4.941, 4.932, 20.121], [6.014, 5.602, 17.104], [2.226, 6.586, 24.561], [4.67, 3.073, 24.606], [0.856, 3.085, 23.088], [1.709, 5.044, 20.2], [3.498, 3.566, 20.169], [10.239, 4.833, 22.793], [1.722, 4.161, 16.289], [2.262, 8.331, 22.599], [3.492, 10.245, 20.652], [8.736, 10.075, 20.901], [6.68, 1.175, 18.616], [7.51, 8.333, 22.594], [8.019, 4.677, 20.493], [10.237, 8.335, 22.787], [0.92, 9.504, 20.748], [2.265, 4.836, 22.606], [8.768, 8.334, 24.176], [3.518, 1.326, 24.184], [7.574, 1.278, 20.458], [7.273, 4.544, 15.649], [7.512, 4.841, 22.59], [2.678, 1.61, 20.301], [4.669, 10.076, 24.609], [6.214, 10.117, 20.906], [9.915, 10.084, 24.602], [8.765, 1.334, 24.173], [7.509, 1.334, 22.587], [2.322, 2.309, 16.578], [9.25, 8.088, 19.556], [10.238, 1.337, 22.789], [4.982, 1.327, 22.787], [5.061, 9.953, 16.976], [1.95, 6.876, 18.862], [4.988, 4.83, 22.796], [3.518, 8.325, 24.184], [6.392, 8.848, 14.755], [4.975, 10.089, 19.143], [8.766, 4.833, 24.176], [3.326, 0.649, 16.502], [6.1, 10.079, 23.076], [6.31, 3.235, 20.917], [2.46, 6.013, 16.337], [3.716, 1.092, 18.5], [2.262, 1.338, 22.599], [4.986, 8.327, 22.793], [1.092, 3.153, 20.932], [7.475, 6.585, 24.555], [3.632, 6.282, 20.824], [0.856, 6.584, 23.084], [6.104, 6.58, 23.081], [3.521, 4.827, 24.189], [10.335, 2.848, 19.16], [1.04, 1.183, 19.34], [9.155, 0.794, 18.946], [1.039, 6.713, 21.076], [9.849, 4.907, 19.855], [4.912, 7.313, 16.576], [1.283, 4.087, 18.372], [4.626, 8.209, 12.28], [8.831, 2.794, 20.589], [0.522, 9.848, 15.981], [6.475, 8.684, 16.419], [5.653, 2.88, 15.067], [2.105, 4.041, 14.343], [8.866, 4.494, 11.27], [7.99, 8.233, 12.215], [7.351, 7.079, 16.697], [8.964, 2.889, 17.617], [8.995, 3.137, 13.948], [4.379, 5.653, 18.355], [8.888, 5.897, 13.525], [0.23, 9.415, 17.904], [7.824, 9.833, 16.861], [10.094, 9.689, 19.557], [7.809, 6.591, 11.958], [8.116, 1.258, 17.203], [1.784, 0.184, 15.064], [10.286, 4.7, 15.859], [8.873, 4.59, 14.778], [4.469, 1.54, 15.059], [4.849, 4.143, 16.087], [9.822, 0.702, 16.23], [3.116, 7.361, 17.413], [5.884, 3.335, 13.469], [7.063, 1.888, 15.756], [6.794, 4.865, 18.85]]}, "run_times": ["melt and quench of 2 cells with the learned potential PET-MAD, 64 runs (175 atoms): 2,414 to 6,155 s each on 4 vCPUs (AMD EPYC, Intel Xeon).", "r²SCAN relaxation, 128 runs (175 atoms): 132 to 1,248 s each on 16 vCPUs (AMD EPYC, Intel Xeon).", "HSE06 single point, 4 runs (175 atoms): 655 to 1,782 s each on 16 vCPUs (AMD EPYC, Intel Xeon)."]}